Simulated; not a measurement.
{"formula": "Co4B6O13", "space_group": "I-43m", "property": "surface energy and band edges", "of": {"face": "(3 1 0)", "terminations": ["2 O (out of 3 O), with O at 0.26 Å beneath it as cut", "O (out of 3 O), with O at 0.25 Å beneath it as cut"]}, "method": {"name": "r²SCAN+U (U = 2.3 eV on Co) on a slab", "program": "dft"}, "notes": ["The cut shares one plane's atoms unevenly between the two sides, and a face that ends in a whole plane can have very different values.", "The slab's two sides differ, so its energy and stress are their means, and any pair of numbers is in the order of the terminations.", "The slab is bare and stoichiometric. A learned potential (PET-OMat) chose its cut and starting positions, from which r²SCAN+U relaxed it, with its middle held.", "The remaining notes are on the crystal's structure and ground state.", "In our tests on oxides, the gap in r²SCAN with a U missed measured ones by 0.5 eV on average, and was about as often too wide as too narrow.", "r²SCAN+U can choose the wrong magnetic order, or give one to a crystal that really has none."], "caution": "Some of these results are doubtful; see the notes after them.", "structure": {"cell": {"a": 7.488}, "sites": [["Co", "8c", 0.1536, 0.1536, 0.1536], ["B", "12d", 0.25, 0.5, 0], ["O", "2a", 0, 0, 0], ["O", "24g", 0.1409, 0.1409, 0.4171]], "relaxed_in": "r²SCAN+U (U = 2.3 eV on Co)", "starting_structure": "a measured one from the Crystallography Open Database", "slab": {"atoms": 184, "thickness_A": 18.9, "surface_cell": {"a": 7.49, "b": 12.42, "gamma": 107.5}}}, "values": {"mean_surface_energy_J_per_m2": null, "ionisation_energy_eV": null, "electron_affinity_eV": null}, "ground_state": {"method": "r²SCAN+U", "program": "dft", "energy_above_hull_meV_per_atom": 0, "magnetic_order": "antiferromagnetic"}, "notes_on_the_results": {"notes": ["The slab, or the cell that it's set against, may not have kept the crystal's state of spins and orbitals, since the slab has under a quarter of that cell's gap. So its figures are unreliable, and none is given as a value.", "The cut breaks 6.8 B–O (1.47 Å) and 6.8 Co–O (1.98 to 1.99 Å) bonds per nm², for the two new faces together.", "In the slab's middle, the orbitals that have a U started from the crystal's own filling. Near its faces they went on from a thinner slab's, which had started from that too. The free atoms were slightly shaken. Some or all of the outer Co ions ended in another filling than the crystal's. The outer ions' other fillings weren't searched, and one may lie lower."], "on_the_method": {"known_error": "None applies, since it gives no value."}}, "run_times": {"this_property": ["The learned potential PET-OMat, first guess at the structure, which DFT may not use (23 atoms): 10 s on 4 vCPUs (AMD EPYC).", "The learned potential PET-OMat, screening and relaxations of candidate slabs, 6 runs: from 17 s (at most 96 atoms) to 5.4 min (at most 200 atoms, 4 faces) on 16 vCPUs, summing to 18 min.", "r²SCAN+U single point, 17 runs (spin-polarised): from 26 s (69 atoms, 4 k-points, cell with vacuum) to 11 min (184 atoms, 6 k-points, cell with vacuum) on 16 vCPUs, summing to 62 min.", "r²SCAN+U single point, 4 runs (23 atoms, spin-polarised): from 43 s (66 k-points) to 94 s (80 k-points) on 4 vCPUs (AMD EPYC), summing to 3.9 min.", "r²SCAN+U single point, 2 runs (spin-polarised, cell with vacuum): 19 min (115 atoms, 64 k-points) and 21 min (138 atoms, 54 k-points) on 32 vCPUs (AMD EPYC).", "r²SCAN+U single point, with its SCF unconverged, 2 runs (138 atoms, 45 k-points, spin-polarised, cell with vacuum): 3.1 to 6.1 h each on 32 vCPUs (Intel Xeon).", "r²SCAN+U single point, out of memory (138 atoms, 45 k-points, spin-polarised, cell with vacuum): 28 s on 32 vCPUs (AMD EPYC).", "r²SCAN+U relaxation in a fixed cell, 10 runs (spin-polarised): from 27 s (23 atoms, 66 k-points, 5 steps) to 14 min (184 atoms, 6 k-points, cell with vacuum, 8 steps) on 16 vCPUs, summing to 52 min.", "r²SCAN+U single point with band energies, 3 runs (spin-polarised, cell with vacuum): from 2.3 min (69 atoms, 16 k-points, bands at 20 k-points) to 30 min (184 atoms, 12 k-points, bands at 17 k-points) on 16 vCPUs (AMD EPYC), summing to 38 min.", "r²SCAN+U single point with band energies, 2 runs (23 atoms, bands at 1 k-point, spin-polarised): 27 s (3×3×3 k-mesh) and 31 s (32 k-points) on 4 vCPUs (AMD EPYC).", "HSE06 single point with band energies (23 atoms, 3×3×3 k-mesh, bands at 4 k-points, spin-polarised): 69 s on 16 vCPUs (AMD EPYC).", "HSE06 single point, 2 runs (4 k-points, spin-polarised, cell with vacuum): 44 min (46 atoms) and 2.6 h (69 atoms) on 16 vCPUs (AMD EPYC).", "HSE06 single point, with its SCF unconverged (115 atoms, 6 k-points, spin-polarised, cell with vacuum): 27 min on 32 vCPUs (AMD EPYC).", "HSE06 single point, unfinished (115 atoms, 6 k-points, spin-polarised, cell with vacuum): 20 h on 32 vCPUs (AMD EPYC).", "Together these used 1067 vCPU-hours.", "These runs were for 6 cuts of its faces together."]}}